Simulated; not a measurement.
{"formula": "LuNpO3", "space_group": "Pnma", "property": "magnetic ground state among collinear orders", "method": {"name": "r²SCAN+U (U = 1 eV on Np)", "program": "dft", "known_error": "Our tests don't give its error for the magnetic order of a compound of Np or Pu, and it can choose the wrong order, or give one to a crystal that really has none."}, "notes": ["The moments are spins alone, and a site's is that within a sphere whose radius is about 0.4 of its atom's shortest bond.", "The values with spin–orbit coupling rest on a further run, with no atom moved and the spins started along c. All the others leave it out. A small change in an actinide's spin doesn't show that the coupling matters little.", "The moments on neptunium are the spins alone, without the orbital moment, which opposes the spin and is usually as large or larger. The real moments on neptunium, and their order, may be quite different, or they may vanish.", "With spin–orbit coupling a gap in r²SCAN+U is usually too narrow, so it needn't be nearer the real one than the gap without."], "caution": "Some of these results are doubtful; see the notes after them.", "values": {"magnetic_order": "antiferromagnetic", "kind_of_order_is_decided_in_this_method": true, "net_moment_μB_per_formula_unit": 0.0, "site_moments_μB": {"Np": [3.36, -3.36]}, "with_spin_orbit": {"sizes_of_spin_moments_μB": {"Np": 3.23}}, "without_it_on_the_same_k_points": {"sizes_of_spin_moments_μB": {"Np": 3.36}}, "list_of_orders": [{"order": "the ground state's order (spins opposed in all of the Np–Np pairs at 4.07 Å, all at 4.19 Å and none at 5.56 Å)", "energy_meV_per_magnetic_atom": -7.6}, {"order": "spins opposed in none of the Np–Np pairs at 4.07 Å, half at 4.19 Å and half at 5.56 Å", "energy_meV_per_magnetic_atom": -6.7}, {"order": "spins opposed in all of the Np–Np pairs at 4.07 Å, half at 4.19 Å and half at 5.56 Å", "energy_meV_per_magnetic_atom": -6.0}, {"order": "spins opposed in half of the Np–Np pairs at 4.07 Å, all at 4.19 Å and half at 5.56 Å", "energy_meV_per_magnetic_atom": -4.9}, {"order": "spins opposed in none of the Np–Np pairs at 4.07 Å, all at 4.19 Å and all at 5.56 Å", "energy_meV_per_magnetic_atom": -4.5}, {"order": "parallel spins", "energy_meV_per_magnetic_atom": 0}]}, "structure": {"cell": {"a": 6.027, "b": 8.266, "c": 5.741}, "sites": [["Lu", "4a", 0, 0, 0], ["Np", "4c", 0.0538, 0.25, 0.488], ["O", "4c", 0.4471, 0.25, 0.6261], ["O", "8d", 0.1877, 0.5623, 0.6836]], "relaxed_in": "r²SCAN+U (U = 1 eV on Np)", "starting_structure": "a calculated one from the Open Quantum Materials Database"}, "ground_state": {"method": "r²SCAN+U", "program": "dft", "energy_above_hull_meV_per_atom": 13}, "notes_on_the_results": {"notes": ["By their coarse meshes of k-points, the list's energies can be several meV off.", "Spins are opposed in all of the Np–Np pairs at 4.07 Å and in all at 4.19 Å. The spins form alternating (110) layers, 2.4 Å apart. The pairs that O bridges at over 140° are Np–O–Np at 5.56 Å (151°), all parallel.", "This is the lowest state found from 14 collinear starts. The list's distances and energies, per Np, are from rougher runs with fewer k-points, on the structure relaxed from parallel spins. With the full k-points, and relaxed only where that promised a gain, this state lies 7.6 meV per Np below parallel spins. Relaxing this order promised next to no gain, so its structure is the one to which the parallel start relaxed. The list leaves out further states, from −4.3 up.", "The electrons with a U may settle in several states, and this is the lowest that a search found in this cell."]}}